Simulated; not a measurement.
{"formula": "CsNaMoO4·2H2O", "space_group": "P2_12_12_1", "property": "a calculation that gave no result", "of": {"calculation": "Bader's analysis"}, "method": {"name": "Bader's analysis, for the crystal as relaxed in r²SCAN", "program": "dft"}, "notes": ["The remaining notes are on the crystal's structure and ground state.", "In a wide-gap oxide of Ti, V, Nb, Ta, Mo or W, the gap in r²SCAN is typically 0 to 15% below the measured edge of absorption, by our tests."], "structure": {"cell": {"a": 6.356, "b": 8.594, "c": 13.627}, "sites": [["Cs", "4a", 0.0659, 0.1442, 0.1406], ["Na", "4a", 0.1318, 0.2405, 0.4934], ["Mo", "4a", 0.0604, 0.089, 0.8608], ["O", "4a", 0.0395, 0.2675, 0.9246], ["O", "4a", 0.1001, 0.9396, 0.9478], ["O", "4a", 0.1209, 0.578, 0.9121], ["O", "4a", 0.1303, 0.707, 0.1288], ["O", "4a", 0.1766, 0.5569, 0.7056], ["O", "4a", 0.2262, 0.9004, 0.2782], ["H", "4a", 0.1332, 0.5848, 0.8407], ["H", "4a", 0.0909, 0.4671, 0.9228], ["H", "4a", 0.1709, 0.7801, 0.181], ["H", "4a", 0.1825, 0.6065, 0.1527]], "relaxed_in": "r²SCAN", "starting_structure": "a measured one from the Crystallography Open Database"}, "ground_state": {"method": "r²SCAN", "program": "dft", "energy_above_hull_meV_per_atom": 0, "magnetic_order": "none"}, "notes_on_the_results": {"notes": ["The DFT code has no result, since this run didn't finish."]}, "run_times": {"this_calculation": ["r²SCAN single point with Bader charges, stopped by an error, 3 runs (52 atoms, 48 k-points): 2.5 to 3.9 min each on 16 vCPUs (AMD EPYC), summing to 9.2 min."]}}